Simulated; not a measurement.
{"formula": "C14H12N2O2", "space_group": "Pc", "property": "refractive index and optical absorption", "method": {"name": "r²SCAN+rVV10 by independent particles, moved to HSE06's gap, without excitons, local fields, phonons or spin–orbit coupling", "program": "dft", "known_error": "In our tests on three crystals of molecules or rare-gas atoms the refractive index was 6 to 9% too high, partly because their relaxed cells are denser than the measured ones."}, "notes": ["Local fields, which are strong in a molecule or a molecular ion, would lower the index most along its bonds, and can halve the birefringence, though they hardly changed a carbonate's.", "The onsets rest on HSE06's gap, which is too narrow in such crystals, and leave out excitons, which lower a real edge and so take back much of that error, or reverse it. In our two tests, that gap lay 0.3 and 0.4 eV above the measured edge of absorption.", "Coordinates of k are in the reciprocal axes of the conventional cell.", "The remaining notes are on the crystal's structure and ground state.", "In a crystal of molecules, the gap in r²SCAN+rVV10 was typically 35 to 45% narrower than by G₀W₀ in our tests."], "structure": {"cell": {"a": 7.354, "b": 3.858, "c": 20.517, "beta": 105.45}, "sites": [["C", "2a", 0, 0.0834, 0], ["C", "2a", 0.0406, 0.0217, 0.4403], ["C", "2a", 0.1373, 0.2799, 0.0486], ["C", "2a", 0.2099, 0.357, 0.7138], ["C", "2a", 0.2424, 0.4299, 0.6512], ["C", "2a", 0.3498, 0.1902, 0.7624], ["C", "2a", 0.5151, 0.0964, 0.7462], ["C", "2a", 0.5314, 0.1687, 0.6816], ["C", "2a", 0.5203, 0.3293, 0.4753], ["C", "2a", 0.6971, 0.2108, 0.4634], ["C", "2a", 0.7446, 0.3093, 0.4043], ["C", "2a", 0.8246, 0.009, 0.512], ["C", "2a", 0.9142, 0.2169, 0.3915], ["C", "2a", 0.9658, 0.3303, 0.3288], ["H", "2a", 0.1043, 0.4548, 0.3422], ["H", "2a", 0.0782, 0.438, 0.7232], ["H", "2a", 0.1751, -0.0562, 0.4326], ["H", "2a", 0.2714, 0.3356, 0.0376], ["H", "2a", 0.332, 0.1354, 0.8122], ["H", "2a", 0.4917, 0.2433, 0.5229], ["H", "2a", 0.6274, 0.0361, 0.2824], ["H", "2a", 0.6556, 0.0896, 0.6661], ["H", "2a", 0.6436, 0.5298, 0.8688], ["H", "2a", 0.975, 0.1098, 0.2962], ["H", "2a", 0.8966, 0.2294, 0.095], ["H", "2a", 0.8619, 0.4885, 0.7993], ["O", "2a", 0.4088, 0.4805, 0.9363], ["O", "2a", 0.7826, 0.0906, 0.0682], ["N", "2a", 0.1034, 0.3848, 0.1042], ["N", "2a", 0.3991, 0.3328, 0.6349]], "relaxed_in": "r²SCAN+rVV10", "starting_structure": "a measured one from the Crystallography Open Database"}, "values": {"refractive_index_at_long_wavelengths": 1.9, "electronic_permittivity": 3.61, "refractive_index_at_589_nm": 2.04, "refractive_index_at_589_nm_by_polarisation": {"along b": 1.84, "at 29° from a": 1.99, "at 44° from c": 2.25}, "birefringence_at_long_wavelengths": 0.311, "birefringence_at_589_nm": 0.412, "abbe_number": 6.6, "onset_of_direct_absorption_at_1_per_μm_eV": 3.2, "onset_above_band_gap_eV": 0.26, "onset_of_direct_absorption_at_10_per_μm_eV": 3.2, "direct_absorption_at_589_nm_per_μm": 0, "efficiency_of_an_ideal_solar_cell_0.5_μm_thick_by_direct_absorption_percent": 2.5}, "ground_state": {"method": "r²SCAN+rVV10", "program": "dft", "energy_above_hull_meV_per_atom": 219, "magnetic_order": "none"}, "notes_on_the_results": {"notes": ["Every transition is moved up by 0.68 eV, which makes the least direct gap 3.20 eV, as in HSE06. The band gap in HSE06 is 2.94 eV, and without phonons nothing is absorbed between the two.", "The transition across r²SCAN+rVV10's least direct gap, at the zone-boundary point k = (0, 0.5, 0), is allowed: its Kane energy 2|p|²/m is 1.14 eV, as a mean over polarisations. That is summed over the 2 transitions within about 0.03 eV of the lowest. Another strong transition lies only 0.06 eV higher, and isn't counted.", "The polarisations' onsets lie close together: their spread, from where one reaches 1 per μm to where all do, is 0.04 eV.", "Up to 10 eV, the mean ε₂, smoothed by 0.1 eV, has 7 peaks, of which the lowest in energy and the most prominent are 7.8 at 3.3 eV, 4.8 at 3.9 eV, 3.5 at 4.6 eV and 3.7 at 5.4 eV.", "Sunlight (AM1.5G) offers 2.2 mA/cm² above the band gap of 2.94 eV, of which a film 500 nm thick on a mirror, with no reflection at its front, absorbs 1.0 by direct transitions. With only the radiative loss of a perfect absorber with that gap, a film's efficiency would be 2.5%.", "The remaining notes are on the crystal's structure and ground state.", "Its volume ends 8% smaller and its cell's b ends 10% shorter than in the measured structure from which it began. The calculation leaves out thermal and zero-point expansion."]}, "run_times": {"this_property": ["HSE06 single point with band energies (60 atoms, 18 k-points, bands at 7 k-points): 54 s on 32 vCPUs (Intel Xeon).", "r²SCAN+rVV10 single point with independent-particle optics (60 atoms, 30 k-points, 230 bands, k·p interpolation between the k-points): 46 s on 16 vCPUs (Intel Xeon).", "r²SCAN+rVV10 single point with independent-particle optics (60 atoms, 30 k-points, 1 k-point for the optics, 83 empty bands): 35 s on 16 vCPUs (Intel Xeon).", "Together these used 50 vCPU-minutes."]}}